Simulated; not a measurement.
{"property": "capture of carriers at a defect's level", "host": "hexagonal La₂O₃", "formula": "La2O3", "space_group": "P-3m1", "defect": "Si on a site of La", "symbol": "Si_La", "level": "(0/-1)", "method": "Every value is calculated by DFT, and not measured, in our plane-wave PAW DFT code. Each is under its method's name: the screened hybrid HSE06; DD-r²SCAN, which is r²SCAN with a share of 1/ε∞ = 0.225 of unscreened exact exchange; the middle-range hybrid HISS; or plain r²SCAN, whose gap is too narrow. The cell has 120 sites, on r²SCAN's lattice, with one mean-value k-point and smooth cutoffs centred on 510 eV (HSE06 and HISS) and 540 eV (DD-r²SCAN and r²SCAN). Each charge's start came from a search of many sites, shapes and spins in r²SCAN and HSE06, on an earlier build. HSE06 relaxed those starts. To find two states that a downhill path joins, one charge's structure is then given the other charge and relaxed. Each method relaxed both states at those spins, and followed each along the line through the minima, with closed shells kept unpolarised. Lower electronic states were searched for at both minima's structures, and not at the other points. The points take a looser SCF tolerance than the default, which moved a test's energy by under 0.2 meV. Where the carrier leaves its orbital on the defect, the difference of the two curves is extended as a straight line. Levels have Kumagai and Oba's correction (Phys. Rev. B 89, 195205), and count from that method's own band edges. The ions beyond the cell are added, as a second vibration that a point charge displaces, to the relaxation energies, Huang–Rhys factors, light, barriers and cross-sections. Cross-sections follow Alkauskas, Yan and Van de Walle (Phys. Rev. B 90, 075202), on each method's anharmonic curves. All take HSE06's electron–phonon coupling with the bands within 26 meV of the edge, uncorrected for the cell's charge, and a point charge's Sommerfeld factor at HSE06's harmonic mean mass. That analysis is by our own code. There is no spin–orbit coupling, dispersion term, vibrational entropy or narrowing of the gap by vibrations.", "lab_check": {"result": "This kind missed most of the marks that were set before it was compared with measurements. Only its levels passed. The figures are HSE06's, mostly for Si, Ge and GaN, and no gate oxide or silicon nitride was checked.", "levels": "Passed in HSE06 and DD-r²SCAN, and missed in the other two. 55 of 57 were found, and missed by 0.13 eV on average (10% of the gap), and by up to 0.67. DD-r²SCAN's missed by 0.13, HISS's by 0.18 and r²SCAN's by 0.28. Differences within a host missed by 0.14 eV, which is 90% of their mean size, though those over 0.2 eV had the right sign in 93% of pairs. The only three in oxides (Ga₂O₃ and ZnO) were all about 0.4 eV too shallow (34 to 71% of their depth). HSE06's gaps of GaN and AlN are 8% too narrow, and the other hybrids' 5 to 16% too wide. Oxides' gaps may be further off.", "relaxation_energies": "Missed. 20 were too large by 0.17 eV on average (53% of the measured mean), as an offset and not a factor, and the other hybrids' were larger still. In GaN about 0.07 eV of that comes from how the measured ones are defined. Changes within a host were good to 28%, and those over 0.1 eV had the right sign in 96% of pairs. Ten phonon energies were 37% too low, largely as they leave out the ions beyond the cell.", "light": "Missed. All 16 energies were too low, by 0.45 eV on average (17%; DD-r²SCAN's missed by 12% and HISS's by 11%) and by up to 1.3 in ZnO, though changes over 0.2 eV within a host all had the right sign. Ten widths in GaN were within 11% on average, but their order was unreliable.", "cross_sections": "Missed badly. 30 of 44 got a value. The 16 that release under three times their relaxation energy were off by a median factor of 10, and by up to 10⁵. The other 14 were off by a median factor of about 6,000, and by up to 10¹⁰ or more, nearly all too low, as were all 7 at attractive centres.", "barriers": "Missed. The cross-sections' own had a value for only 11, which missed by 0.02 eV on average, or as much as their size. Of the 16 classical barriers on the curves, 8 were under 0.1 eV, and the rest were 0.12 to 2.3 eV. So a high barrier or a small cross-section here doesn't show that the real capture is slow."}, "known_error": "A random sample, of 69 levels of 25 defects, was repeated in HSE06 in a cell about twice as large, at one k-point. In gaps over 2 eV the levels moved by 0.3% of the gap on average, the relaxation energies by 1.5% of their mean and the barriers by 5% of theirs. In narrower gaps those were 1.3%, 7% and 27%, the last mostly in a few cases. Cross-sections typically moved under twofold, but at worst by over 10⁵ (in Ge). By the later, fuller set of those repeats, about one in nine distances between the minima, and one in seven Huang–Rhys factors, moved by 10% or more. Searching 26 crossings in all coordinates changed their barriers by about 20% of their mean, and lowered 5 by over 0.1 eV. In a small cell, VASP's HSE06 repeated 172 sums of the two relaxation energies to 0.3% of their mean in the wider gaps, and to 0.5% in the narrower. In one more it ended in another electronic state, and was 55% higher. A barrier that rests on an extended curve is rough. Searching 61 defects again, with three times the random moves, found a lower state at 7 of their 183 stable charges (4%).", "definitions": "Q is the mass-weighted distance along the straight line from the higher charge's minimum (x = 0) to the lower's (x = 1). A charge's relaxation energy is its energy at the other's structure above its own minimum. Its phonon energy is from the cell's curvature along Q about that minimum, and its Huang–Rhys factor counts the phonons in its relaxation. A barrier on the curves is the least classical energy at which the two states meet, with the carrier at its band's edge. Tunnelling or a crossing off the line can make a real activation energy far lower, and a repulsive centre's field adds to it. Marcus's is (released − λ)²/4λ, for the mean relaxation energy λ, where the two are within twofold. A capture is inverted if it releases more than the final charge's relaxation energy. Light's energies are vertical ones, between the level and that band's edge. They're given where they lie in the gap and both charges keep the carrier on the defect, and don't show that it glows. A width is at half height, for a Gaussian. It takes one vibration along the line for all those in the cell, and so is narrower than they would give wherever soft and stiff ones both take part. A cross-section is for direct capture by many phonons alone, into one final structure, and is the coefficient over √(3kT/m), with the density-of-states mass. It leaves out capture through excited or hydrogen-like states, other vibrations, Auger capture and light, so a real one can be far larger. The carrier is taken to be in its band, though many oxides trap holes by themselves. A host's atom between the sites, with an empty site beside it, has sometimes just swung aside by about 1 Å, with its bonds whole. A small v is a vacancy.", "notes_with_values_in_HSE06_unless_they_name_another_method": ["In this host HSE06 traps a hole with no defect, about 0.29 eV from its band's edge. So a defect binds one only by as much as its level is deeper than that.", "Some of these results are doubtful; see the notes after them."], "band_gap_eV": {"HSE06": 5.24, "DD-r²SCAN": 6.03, "HISS": 5.89, "r²SCAN": 4.23}, "level_above_valence_band_eV": {"HSE06": 4.85, "DD-r²SCAN": 5.42, "HISS": 5.53, "r²SCAN": 4.11}, "distance_between_the_minima_u½Å": {"HSE06": 2.45, "DD-r²SCAN": 2.39, "HISS": 2.4, "r²SCAN": 2.06}, "longest_move_of_an_atom_Å": {"HSE06": 0.08, "DD-r²SCAN": 0.08, "HISS": 0.08, "r²SCAN": 0.08}, "part_of_each_relaxation_energy_from_ions_beyond_the_cell_eV": 0.31, "states": [{"charge": 0, "net_spin_μB": 1, "structure_in_HSE06": "One Si lies 0.94 Å from a 7-fold site of La, with 4 O at 1.64 to 1.68 Å.", "relaxation_energy_eV": {"HSE06": 0.75, "DD-r²SCAN": 0.76, "HISS": 0.78, "r²SCAN": 0.62}, "phonon_energy_meV": {"HSE06": 24, "DD-r²SCAN": 25, "HISS": 26, "r²SCAN": 24}, "Huang_Rhys_factor": {"HSE06": 23.0, "DD-r²SCAN": 23.0, "HISS": 23.0, "r²SCAN": 18.0}}, {"charge": -1, "net_spin_μB": 0, "structure_in_HSE06": "One Si lies 0.95 Å from a 7-fold site of La, with 4 O at 1.64 to 1.67 Å.", "relaxation_energy_eV": {"HSE06": 0.64, "DD-r²SCAN": 0.66, "HISS": 0.66, "r²SCAN": 0.49}, "phonon_energy_meV": {"HSE06": 23, "DD-r²SCAN": 25, "HISS": 25, "r²SCAN": 22}, "Huang_Rhys_factor": {"HSE06": 19.0, "DD-r²SCAN": 19.0, "HISS": 19.0, "r²SCAN": 13.0}}], "electron_capture": {"reaction": "Si_La(0) + e⁻ → Si_La(-1)", "centre": "neutral", "energy_released_eV": {"HSE06": 0.38, "DD-r²SCAN": 0.61, "HISS": 0.36, "r²SCAN": 0.11}, "barrier_on_the_curves_eV": {"HSE06": 0.03, "DD-r²SCAN": 0.0, "HISS": 0.04, "r²SCAN": 0.08}, "Marcus's_barrier_eV": {"HSE06": 0.03, "DD-r²SCAN": 0.0, "HISS": 0.04, "r²SCAN": 0.09}, "absorbed_light_that_frees_the_carrier_eV": {"HSE06": 1.13, "DD-r²SCAN": 1.38, "HISS": 1.15, "r²SCAN": 0.74}, "direct_multiphonon_cross_section_at_300_K_cm²": {"HSE06": 5.9e-15, "DD-r²SCAN": 1.7e-14, "HISS": 3.7e-15, "r²SCAN": 5.6e-16}, "its_range_among_the_hybrids_in_decades": 0.7, "in_HSE06": {"coupling_eV_per_u½Å": 0.03, "coupling_taken_at": "Si_La(-1)", "Sommerfeld_factor_at_300_K": 1.0, "coefficient_at_300_K_cm³_per_s": 6.8e-08, "cross_section_cm²": {"150 K": 7.6e-15, "450 K": 5.1e-15}, "its_activation_energy_near_300_K_eV": -0.01}}, "hole_capture": {"reaction": "Si_La(-1) + h⁺ → Si_La(0)", "centre": "attractive", "energy_released_eV": {"HSE06": 4.85, "DD-r²SCAN": 5.42, "HISS": 5.53, "r²SCAN": 4.11}, "barrier_on_the_curves_eV": {"HSE06": "over 2.5", "DD-r²SCAN": "over 2.5", "HISS": "over 2.5", "r²SCAN": "over 2.5"}, "Marcus's_barrier_eV": {"HSE06": "over 2.5", "DD-r²SCAN": "over 2.5", "HISS": "over 2.5", "r²SCAN": "over 2.5"}, "emitted_light_eV": {"HSE06": 4.1, "DD-r²SCAN": 4.66, "HISS": 4.74, "r²SCAN": 3.49}, "its_width_at_0_K_eV": {"HSE06": 0.42, "DD-r²SCAN": 0.42, "HISS": 0.43, "r²SCAN": 0.4}, "doubts_on_the_cross_section": "In HSE06 the capture releases over three times its relaxation energy, where one vibration gives far too little, and other routes usually take over. An attractive centre often captures much faster through its hydrogen-like states.", "direct_multiphonon_cross_section_at_300_K_cm²": {"HSE06": "under 1e-24", "DD-r²SCAN": "under 1e-24", "HISS": "under 1e-24", "r²SCAN": "under 1e-24"}, "in_HSE06": {"coupling_eV_per_u½Å": 0.0054, "coupling_taken_at": "Si_La(-1)", "Sommerfeld_factor_at_300_K": 8.5}}, "agreement_between_methods": {"the_level_lies": {"in the gap's upper half": "HSE06, DD-r²SCAN, HISS and r²SCAN"}, "the_lower_barrier_on_the_curves_is": {"the electron's": "HSE06, DD-r²SCAN, HISS and r²SCAN"}, "the_electron's_capture_is": {"not inverted": "HSE06, DD-r²SCAN, HISS and r²SCAN"}, "the_hole's_capture_is": {"inverted": "HSE06, DD-r²SCAN, HISS and r²SCAN"}, "range_of_λ_among_the_hybrids_as_percent_of_its_mean": 4}, "atoms_in_HSE06": {"orbital_that_takes_the_carrier": "By Löwdin's projections at x = 0.5 and one k-point, which can make like atoms differ, it has 18% on La3 (mostly d), 16% on La5 (mostly d), 16% on La4 (mostly d), 10% on La8 (mostly d), 10% on La6 (mostly d) and 10% on La7 (mostly d), and 28% on the half of the atoms that is furthest from the defect.", "bonds_and_near_distances_that_change_most_Å_from_0_to_-1": ["La5–O10 2.855 → 2.965", "La4–O9 2.855 → 2.965", "La3–O7 2.839 → 2.949", "La3–O8 2.839 → 2.949", "La7–O12 2.866 → 2.968", "La6–O11 2.866 → 2.968"], "columns": "atom | place at x = 0, in Å from the defect's middle | move to x = 1, in Å | moments at x = 0 and 1, in μB", "nearest_atoms": ["Si1 | 0.00 0.00 0.00 | 0.00 0.00 -0.01 | 0.01 0.00", "O1 | -1.40 0.80 0.32 | 0.00 0.00 -0.01 | 0.00 0.00", "O2 | 1.40 0.80 0.32 | 0.00 0.00 -0.01 | 0.00 0.00", "O3 | 0.00 -1.61 0.35 | 0.00 0.01 0.01 | 0.01 0.00", "O4 | 0.00 -0.04 -1.68 | 0.00 -0.02 0.00 | 0.00 0.00", "La1 | -2.02 1.13 -2.33 | 0.00 -0.01 0.00 | 0.00 0.00", "La2 | 2.02 1.13 -2.33 | 0.00 -0.01 0.00 | 0.00 0.00", "La3 | 0.00 -2.42 -2.24 | 0.00 -0.05 0.04 | 0.16 0.00", "La4 | 1.91 -3.34 0.90 | -0.04 -0.01 -0.04 | 0.17 0.00", "La5 | -1.92 -3.34 0.90 | 0.04 -0.01 -0.04 | 0.17 0.00", "O5 | 2.02 -3.34 -1.54 | 0.07 0.02 -0.04 | 0.03 0.00", "O6 | -2.02 -3.34 -1.54 | -0.07 0.02 -0.04 | 0.03 0.00", "O7 | 2.04 -1.10 -3.72 | 0.05 0.04 -0.02 | 0.00 0.00", "O8 | -2.04 -1.10 -3.72 | -0.05 0.04 -0.02 | 0.00 0.00", "La6 | 1.94 -5.64 -2.09 | -0.05 0.03 0.04 | 0.08 0.00", "La7 | -1.94 -5.64 -2.09 | 0.05 0.03 0.04 | 0.08 0.00", "O9 | 3.95 -4.57 2.48 | 0.06 -0.02 0.03 | 0.00 0.00", "O10 | -3.95 -4.57 2.48 | -0.05 -0.02 0.03 | 0.00 0.00", "La8 | 0.00 -6.76 0.89 | 0.00 0.06 -0.02 | 0.08 0.00", "O11 | 1.95 -8.05 -3.65 | 0.00 -0.05 -0.02 | 0.00 0.00", "O12 | -1.95 -8.05 -3.65 | 0.00 -0.05 -0.02 | 0.00 0.00"]}, "curves_in_HSE06": {"columns": "x | Q in u½Å | the cell's energy in eV above its own minimum, of Si_La(0) | of Si_La(-1). Brackets mark a point that the curve leaves out, as one charge's electrons are changing their state there or before it, and a dash one that wasn't obtained.", "points": ["-3.27 | -8.02 | (2.737) | –", "-2.56 | -6.27 | (1.474) | –", "-1.23 | -3.01 | 0.520 | (0.981)", "-0.57 | -1.39 | 0.131 | (0.669)", "0.00 | 0.00 | 0.000 | 0.331", "0.25 | 0.61 | 0.027 | 0.197", "0.50 | 1.23 | 0.109 | 0.092", "0.75 | 1.84 | 0.247 | 0.024", "1.00 | 2.45 | 0.441 | 0.000", "1.61 | 3.95 | 1.156 | 0.154", "2.19 | 5.38 | 2.162 | 0.612", "2.79 | 6.84 | 3.506 | 1.407", "3.41 | 8.35 | 5.254 | 2.605"]}, "host_crystal": {"primitive_cell_Å": ["3.9352 0.0000 0.0000", "-1.9676 3.4080 0.0000", "0.0000 0.0000 6.1270"], "supercell_matrix": [[2, 4, 0], [2, -2, 0], [-1, -2, -2]], "nearest_image_Å": 13.6, "means_over_directions_in_r²SCAN": {"optical_permittivity": 4.45, "static_permittivity": 26.2, "mean_longitudinal_optical_phonon_meV": 64}, "masses_of_one_band_and_valley_in_HSE06": {"electron": {"density_of_states": 1.0, "harmonic_mean": 1.0}, "hole": {"density_of_states": 2.3, "harmonic_mean": 1.9}}}, "notes_on_the_results": {"notes_with_values_in_HSE06_unless_they_name_another_method": ["Si_La(0) is never the lowest charge (a negative U), by at least 0.10 eV: +1 and -1 are equal at 4.63 eV from the valence band's edge.", "This Si_La(-1) lies 0.33 eV above the lowest that was found at that charge, and so is metastable. The level between the two charges' lowest states is at 4.53 eV from the valence band's edge.", "In HSE06, DD-r²SCAN, HISS and r²SCAN part of the carrier's orbital lies far from the defect's middle, so its values may depend on the cell's size."]}, "run_times": ["HSE06 relaxation and search for lower electronic states in our DFT code, 4 runs (120 atoms): 22 to 40 s each on one H100.", "HSE06 in our DFT code: both charges' relaxations, the points of both curves, and the searches for lower electronic states (120 atoms): 160 s on one H100.", "HSE06 relaxation of the perfect supercell, and band edges in the primitive cell, in our DFT code (120 atoms): 19 s on one H200.", "HSE06 electron–phonon couplings with the band edges in our DFT code (120 atoms): 92 s on one H100.", "DD-r²SCAN in our DFT code: both charges' relaxations, the points of both curves, and the searches for lower electronic states (120 atoms): 219 s on one H100.", "DD-r²SCAN relaxation of the perfect supercell, and band edges in the primitive cell, in our DFT code (120 atoms): 19 s on one H200.", "HISS in our DFT code: both charges' relaxations, the points of both curves, and the searches for lower electronic states (120 atoms): 205 s on one H100.", "HISS relaxation of the perfect supercell, and band edges in the primitive cell, in our DFT code (120 atoms): 31 s on one H200.", "r²SCAN in our DFT code: both charges' relaxations, the points of both curves, and the searches for lower electronic states (120 atoms): 1,137 s on 32 vCPUs (AMD EPYC 9755).", "r²SCAN relaxation of the perfect supercell, and band edges in the primitive cell, in our DFT code (120 atoms): 18 s on 32 vCPUs (AMD EPYC)."]}